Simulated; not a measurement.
{"formula": "Yb2CuOsO6", "space_group": "C2/m", "property": "a calculation that gave no result", "of": {"calculation": "a Mössbauer calculation", "settings": {"element": "Os"}}, "method": {"name": "a Mössbauer calculation, for the crystal as relaxed in r²SCAN+U (U = 3 eV on Cu)", "program": "dft"}, "notes": ["The remaining notes are on the crystal's structure and ground state.", "r²SCAN binds trivalent Yb too weakly, by about 0.6 eV for each Yb atom beyond its usual error, and divalent YbCl₂ by 0.4, in our tests against measurement. It also puts Yb's filled 4f levels too high, which narrows the gap of a compound of divalent Yb or closes it.", "The magnetic orders were compared without spin–orbit coupling, which is strong on Os, and can change which is lowest.", "r²SCAN+U can choose the wrong magnetic order, or give one to a crystal that really has none."], "caution": "The crystal's structure or ground state is in some doubt; see the notes after the results.", "structure": {"cell": {"a": 9.876, "b": 5.303, "c": 5.262, "beta": 120.02}, "sites": [["Yb", "4i", 0.2458, 0, 0.7141], ["Cu", "2a", 0, 0, 0], ["Os", "2d", 0, 0.5, 0.5], ["O", "4i", 0.2885, 0, 0.1644], ["O", "8j", 0.0755, 0.2485, 0.324]], "relaxed_in": "r²SCAN+U (U = 3 eV on Cu)", "starting_structure": "a calculated one from the Alexandria database"}, "ground_state": {"method": "r²SCAN+U", "program": "dft", "energy_above_hull_meV_per_atom": 84, "magnetic_order": "antiferromagnetic"}, "notes_on_the_results": {"notes": ["The electrons settled in another state when they were calculated again.", "The remaining notes are on the crystal's structure and ground state.", "The crystal comes out as a metal with its U, which suits insulators: a U favours moments, and an order of charges or orbitals that would open a gap can be missed."]}, "run_times": {"this_calculation": ["r²SCAN single point (20 atoms, 36 k-points, spin-polarised): 10 min on 4 vCPUs (Intel Xeon).", "r²SCAN single point (20 atoms, 360 k-points, spin-polarised): 16 min on 32 vCPUs (Intel Xeon).", "r²SCAN single point, with its SCF unconverged (20 atoms, 360 k-points, spin-polarised): 2.9 min on 16 vCPUs (AMD EPYC).", "r²SCAN single point with electric field gradients, 4 runs (20 atoms, spin-polarised, 800 eV cutoff): from 3.5 min to 9.2 min (both of those: 360 k-points) on 16 vCPUs, summing to 23 min.", "Together these used 16 vCPU-hours."]}}